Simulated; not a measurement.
{"formula": "LiPb2MnO6", "space_group": "R3", "property": "Bader charges", "method": {"name": "r²SCAN, with Bader's analysis of the density", "program": "our DFT code", "known_error": "In our tests on over 100 crystals, our DFT code's and VASP's mean charges of an element differed by 0.01 e in the median, and by about 0.3 e at most, in perchlorates, where our DFT code's match a calculation with all the electrons."}, "notes": ["Sites are numbered by element in the order of the structure's list, and are given only where an element's atoms differ by 0.05 e or more.", "A Bader charge is not an oxidation state: in a salt it's usually smaller, and in an alloy it also counts how the atoms share the space.", "Our own script averages the atoms' charges, and gives any maximum of the density on a bond between two like atoms of a non-metal or metalloid to those atoms.", "Electrons between the atoms, as in an electride, count as an atom's unless the density has a maximum there.", "The values leave out spin–orbit coupling.", "The remaining notes are on the crystal's structure and ground state.", "Without a U, r²SCAN can turn an insulating oxide or halide with moments into a metal.", "r²SCAN can give a metal moments that are too large, or that the real one lacks, and can choose the wrong order."], "structure": {"cell": {"a": 5.366, "c": 14.303}, "sites": [["Li", "3a", 0, 0, 0], ["Pb", "3a", 0, 0, 0.2272], ["Pb", "3a", 0, 0, 0.7415], ["Mn", "3a", 0, 0, 0.5257], ["O", "9b", 0.0251, 0.2948, 0.6104], ["O", "9b", 0.0823, 0.7357, 0.1224]], "relaxed_in": "r²SCAN", "starting_structure": "a calculated one from the Alexandria database"}, "values": {"mean_charges_e": {"Li": 0.91, "Pb": 1.9, "Mn": 1.96, "O": -1.11}, "charges_of_unlike_sites_e": {"Pb1": 2.08, "Pb2": 1.72}, "mean_basin_volumes_Å3": {"Li": 3.2, "Pb": 15.9, "Mn": 6.6, "O": 12.9}}, "ground_state": {"method": "r²SCAN", "program": "our DFT code", "energy_above_hull_meV_per_atom": 64, "magnetic_order": "ferromagnetic"}, "run_times": {"this_property": ["Our DFT code, r²SCAN single point with Bader charges (10 atoms, 1,024 k-points, spin-polarised): 43 s on 16 vCPUs (AMD EPYC)."]}}